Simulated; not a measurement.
{"formula": "BaLa4Cr4TiO15", "space_group": "Cmmm", "property": "magnetic ground state among collinear orders", "method": {"name": "r²SCAN+U (U = 1 eV on Cr and 1.4 eV on Ti)", "program": "dft", "known_error": "On oxides and halides with a U in our tests, it told rightly whether a magnet has a net moment or is an antiferromagnet in 158 of 184, missed measured ordered moments by 0.3 μB on average, and gave an order to 10 of 11 that really have none. Its competing phases and elements may have used any of our builds. Put on one zero, their energies agreed within 0.13 meV per atom in nine of ten, but about one magnetic run in fifty ended in another state."}, "notes": ["The moments are spins alone, and a site's is that within a sphere whose radius is about 0.4 of its atom's shortest bond.", "A label such as Cr1 counts that element's sites, in the structure's order.", "In our tests on oxides, the gap in r²SCAN with a U missed measured ones by 0.5 eV on average, and was about as often too wide as too narrow."], "caution": "Some of these results are doubtful; see the notes after them.", "structure": {"cell": {"a": 5.537, "b": 27.493, "c": 3.899}, "sites": [["Ba", "2a", 0, 0, 0], ["La", "4i", 0, 0.1997, 0], ["La", "4i", 0, 0.3969, 0], ["Cr", "4j", 0, 0.101, 0.5], ["Cr", "4j", 0, 0.2994, 0.5], ["Ti", "2c", 0.5, 0, 0.5], ["O", "2b", 0.5, 0, 0], ["O", "4f", 0.25, 0.25, 0.5], ["O", "4i", 0, 0.1049, 0], ["O", "4i", 0, 0.3004, 0], ["O", "8q", 0.2375, 0.4478, 0.5], ["O", "8q", 0.2498, 0.3492, 0.5]], "relaxed_in": "r²SCAN+U (U = 1 eV on Cr and 1.4 eV on Ti)", "starting_structure": "a calculated one from the Materials Project"}, "values": {"magnetic_order": "antiferromagnetic", "kind_of_order_is_decided_in_this_method": true, "net_moment_μB_per_formula_unit": 0.0, "site_moments_μB": {"Cr1": [2.33, -2.33], "Cr2": [2.32, -2.32]}, "list_of_orders": [{"order": "the ground state's order (spins opposed in all of the Cr2–Cr2 pairs at 3.89 Å, all of the Cr1–Cr1 pairs at 3.91 Å, all of the Cr2–Cr2 pairs at 3.91 Å, none of the Cr1–Cr2 pairs at 5.48 Å, all of the Cr1–Cr1 pairs at 5.53 Å and none at 5.54 Å)", "energy_meV_per_magnetic_atom": -98}, {"order": "spins opposed in all of the Cr2–Cr2 pairs at 3.89 Å, all of the Cr1–Cr1 pairs at 3.91 Å, all of the Cr2–Cr2 pairs at 3.91 Å, none of the Cr1–Cr2 pairs at 5.48 Å, none of the Cr1–Cr1 pairs at 5.53 Å and none at 5.54 Å", "energy_meV_per_magnetic_atom": -97}, {"order": "spins opposed in none of the Cr2–Cr2 pairs at 3.89 Å, all of the Cr1–Cr1 pairs at 3.91 Å, all of the Cr2–Cr2 pairs at 3.91 Å, all of the Cr1–Cr2 pairs at 5.48 Å, all of the Cr1–Cr1 pairs at 5.53 Å and none at 5.54 Å", "energy_meV_per_magnetic_atom": -78}, {"order": "parallel spins", "energy_meV_per_magnetic_atom": 0}]}, "ground_state": {"method": "r²SCAN+U", "program": "dft", "energy_above_hull_meV_per_atom": 29}, "notes_on_the_results": {"notes": ["By their coarse meshes of k-points, the list's energies can be several meV off.", "Spins are opposed in all of the Cr2–Cr2 pairs at 3.88 Å and in all of the Cr1–Cr2 pairs at 3.89 Å. The pairs that O bridges at over 140° are Cr–O–Cr at 3.88 Å (180°) and 3.90 Å (174 to 180°), all opposed.", "This is the lowest state found from 27 collinear starts. The list's distances and energies, per Cr, are from rougher runs with fewer k-points, on the structure relaxed from parallel spins. With the two compared states relaxed and with the full k-points, this state lies 101 meV per Cr below parallel spins. The list leaves out further states, from −78 up."]}}